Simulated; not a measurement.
{"material": "amorphous Sb₄₅Ag₅Se₅₀", "nominal_atomic_percent": {"Ag": 5.0, "Sb": 45.0, "Se": 50.0}, "how_its_cells_were_made": "The learned potential PET-MAD-S 1.6 cooled 6 melts of about 100 atoms (starting temperature 1000 to 1200 K) at 8.2 to 9.3 K/ps, under 1 GPa and with its pressure corrected to DFT's, to 45% of their starting temperature, and then to 300 K in a few ps. VASP, in r²SCAN+rVV10 without spin, then relaxed each glass's atoms and volume at 0 K. The melts were cooled under a load, which was chosen to bring six trial glasses near their measured densities. So fast a quench leaves more disorder than a real glass has, and the composition may really crystallise or unmix.", "cell": "Number 2 of 6. One cell's values scatter about the glass's.", "atoms_in_the_cell": {"Ag": 5, "Sb": 45, "Se": 50}, "structure": {"method": "A learned potential's quench, last relaxed in r²SCAN+rVV10 by our DFT code.", "cubic_cell_side_angstrom": 14.433, "positions_angstrom": {"Ag": [[1.65, 2.38, 10.48], [6.43, 1.09, 11.48], [13.12, 1.03, 13.24], [11.75, 6.46, 5.22], [3.89, 11.46, 14.14]], "Sb": [[4.39, 3.78, 12.55], [11.07, 12.74, 11.13], [0.78, 11.06, 2.35], [9.87, 3.84, 11.17], [3.78, 6.57, 3.45], [6.29, 11.25, 11.4], [6.96, 4.36, 3.95], [10.01, 10.36, 0.86], [1.09, 8.35, 13.38], [4.97, 1.57, 1.83], [0.92, 0.59, 2.11], [4.88, 7.39, 14.27], [8.63, 6.46, 1.96], [9.25, 0.16, 1.02], [13.8, 10.66, 14.28], [5.09, 11.79, 7.35], [13.55, 12.78, 9.62], [1.09, 6.81, 6.68], [12.36, 2.65, 10.23], [11.46, 1.53, 4.0], [0.83, 13.94, 11.63], [7.15, 10.69, 0.74], [12.81, 8.66, 11.29], [2.93, 0.65, 0.03], [0.38, 8.31, 3.14], [13.05, 0.64, 7.67], [4.17, 5.9, 9.19], [9.76, 12.69, 4.49], [9.95, 7.72, 14.17], [13.35, 11.55, 4.68], [14.38, 10.05, 9.24], [8.68, 10.5, 7.92], [5.93, 0.56, 5.33], [8.09, 8.57, 3.96], [13.64, 4.88, 8.91], [7.15, 2.88, 8.51], [12.28, 7.24, 1.39], [5.88, 8.17, 9.96], [0.61, 4.31, 1.07], [7.82, 6.21, 7.52], [2.49, 12.91, 4.71], [7.94, 3.72, 0.11], [3.25, 13.7, 9.91], [11.93, 9.49, 7.84], [0.56, 3.24, 5.28]], "Se": [[3.64, 0.0, 6.53], [14.26, 5.11, 3.41], [10.93, 5.55, 2.84], [12.66, 4.42, 6.56], [2.46, 8.39, 4.96], [9.71, 0.61, 5.68], [8.99, 2.32, 2.45], [7.75, 12.35, 9.57], [6.69, 1.39, 14.17], [4.1, 13.25, 1.48], [4.85, 13.37, 11.98], [14.15, 3.09, 12.02], [2.42, 2.23, 3.43], [5.37, 3.07, 5.59], [11.51, 13.96, 2.34], [5.4, 4.37, 1.86], [10.65, 10.14, 11.09], [0.91, 11.61, 6.36], [7.7, 11.58, 5.77], [13.04, 8.86, 5.52], [9.25, 4.04, 7.37], [3.58, 9.25, 12.93], [6.74, 4.82, 12.24], [7.96, 12.17, 13.19], [2.47, 7.78, 8.67], [8.33, 7.26, 9.85], [13.46, 2.18, 1.26], [9.46, 7.62, 6.02], [3.07, 5.79, 11.54], [10.43, 9.67, 3.32], [2.52, 4.72, 6.25], [8.69, 1.65, 10.28], [3.31, 11.18, 9.23], [4.41, 11.22, 4.82], [1.78, 7.16, 1.14], [4.93, 8.58, 2.16], [0.88, 1.72, 7.99], [13.6, 0.08, 5.09], [11.89, 6.71, 9.72], [4.25, 2.39, 10.4], [7.81, 13.09, 2.65], [11.06, 11.9, 7.39], [6.99, 0.45, 7.7], [7.03, 8.57, 13.44], [13.21, 5.58, 14.1], [10.28, 2.93, 13.53], [5.84, 6.53, 5.04], [11.97, 13.2, 13.47], [6.02, 9.19, 7.54], [1.29, 11.64, 12.79]]}}, "density": {"method": "The volume that VASP's r²SCAN+rVV10 gave after the learned potential's quench.", "known_error": "It was about 4% under the measured density in 32 chalcogenide glasses and films.", "g_per_cm3": 5.5}, "thermal_conductivity": {"method": "Calculated by the harmonic theory of Allen and Feldman, in r²SCAN+rVV10 without spin, by our plane-wave PAW DFT code. That relaxed the cell's atoms again at its volume, to 0.003 eV/Å, and found its force constants by perturbation theory, at 420 eV and Γ. They were interpolated to 4×4×4 wavevectors, with the long-ranged forces of the Born charges. A mode's diffusivity sums its couplings to the others by the heat flux, and we gave that sum's delta function a Gaussian's standard deviation of 0.32 meV, which is four spacings of the lower half of the modes. The modes have Bose–Einstein statistics, and the structure is frozen at every temperature. Anharmonicity, the long free paths of sound waves, any electrons' heat and a film's interfaces are left out.", "known_error": "It usually reads low, and it failed its check on changes. For about 35 chalcogenide glasses and films at room temperature, it gave a median of about 0.75 of the measured value, and 0.6 to 1.15 for eight in ten. Most bulk selenides read about 0.7, as did Ge₂Sb₂Te₅, the best-measured film, while one laboratory's films and two Te-rich glasses mostly read high. It followed the changes among bulk Ge–Ga–Se glasses, but among like tellurides it did worse than assuming none. Other temperatures are unchecked, and many such glasses soften or crystallise below 600 K.", "at_300_k_w_per_m_k": 0.171, "along_x_y_and_z_at_300_k_w_per_m_k": [0.172, 0.172, 0.168], "by_temperature_w_per_m_k": {"100 K": 0.155, "150 K": 0.164, "200 K": 0.168, "250 K": 0.17, "300 K": 0.171, "400 K": 0.172, "500 K": 0.173, "600 K": 0.173}}, "dielectric_response": {"method": "Perturbation theory in r²SCAN+rVV10 by our DFT code, on one shifted k-point, with the ions' part from the harmonic modes at Γ. One soft mode can dominate that part in a cell.", "known_error": "These weren't checked against measurements, and defect levels in a quenched cell's gap can inflate them. In 99 chalcogenide cells the electronic constant was a median 6% above that of a method in VASP, and the static one 9%. In this cell, the program warned that the k-points may be too few for this response.", "electronic_dielectric_constant": 13.1, "static_dielectric_constant": 32.6, "mean_born_charges_e": {"Ag": 0.99, "Sb": 2.35, "Se": -2.22}}, "run_times": ["r²SCAN+rVV10 relaxation, perturbation theory with a field and Allen–Feldman sums in our DFT code (100 atoms): 4,067 s on 16 vCPUs (AMD EPYC)."]}